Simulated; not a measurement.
{"formula": "Cs2CaZn3F12", "space_group": "R-3m", "property": "orbital make-up of the electronic states", "method": {"name": "r²SCAN, with Löwdin's projections of the states", "program": "our DFT code", "known_error": "In our tests on 61 crystals, our DFT code and VASP agreed within 0.05 eV on a centre and 1 point on a share nine times in ten, but another choice of orbitals often changes a share by 10 to 60% of itself, and typically moves a centre by 0.1 eV, or by 0.3 for an early metal's d and 0.7 for a metal's p."}, "notes": ["Our DFT code projects the states on free atoms' orbitals, made orthogonal by Löwdin's method, and our own script averages over energy, so counts and shares are approximate.", "A shell's centre is the mean energy of the middle 80% of its filled states, over all its element's atoms, and its marks are the means around their 10% and 90% points. Its count includes its share of the bonds, so a formally empty shell has one too.", "What a shell has below the lowest energy that is counted, as in the 2s bands of N, O and F, is left out, so its count can be short.", "In our tests against measurement (in arXiv:1505.05245 and arXiv:2007.11150), r²SCAN put the d states of Zn and Cd 1.6 to 3.2 eV too high.", "Energies are from the Fermi level, and states are counted down to −12 eV, or −17 for Cs 5p and Zn 3d. A shell may have gaps between its marks, so its centre is a mean and needn't be a level. Weight in a distant band can pull a mark far out, and the centre too.", "Densities of states are of both spins, and are converged to about 5%, except beside narrow peaks and in dips. Those at the Fermi level are averaged over about 0.1 eV, so beside a steep edge they take in its tail.", "The empty d shell of Cs isn't projected on, though those of Ca, Sr and Ba are. So the other atoms' figures take in part of that weight, and can read up to about a fifth higher than they would beside one of those three.", "The rest of the states lies in shells that aren't named, such as most elements' outer s, or in no orbital, as between the atoms. Most metals' empty p shells aren't projected on, so their neighbours' counts and shares take in part of that weight.", "The empty d shell of Ca is projected on for the shares, and not for the counts.", "The d shell of Ca is wide enough to take in part of the neighbours' states, so its weight at the Fermi level can be too high.", "These states are calculated without spin–orbit coupling, which would split Cs 5p.", "The remaining notes are on the crystal's structure and ground state.", "Without a U, r²SCAN can turn an insulating oxide or halide with moments into a metal.", "r²SCAN can give a metal moments that are too large, or that the real one lacks, and can choose the wrong order."], "caution": "The crystal's structure or ground state is in some doubt; see the notes after the results.", "values": {"filled_shells": {"Cs 5p": {"electrons_per_atom": 6.0, "centre_eV": -5.12, "lower_mark_eV": -5.5, "upper_mark_eV": -4.3}, "Zn 3d": {"electrons_per_atom": 9.7, "centre_eV": -4.3, "lower_mark_eV": -5.6, "upper_mark_eV": -1.5}, "F 2p": {"electrons_per_atom": 5.7, "centre_eV": -2.19, "lower_mark_eV": -4.8, "upper_mark_eV": -1.0}}, "states_at_the_fermi_level_per_eV_per_atom": 0.27, "mean_states_per_eV_per_atom_in_ranges_from_the_fermi_level": {"−1.5 to 0 eV": 0.85, "−0.3 to 0 eV": 0.22, "0 to 0.3 eV": 0.33, "0 to 1.5 eV": 0.074}, "shares_at_the_fermi_level_percent": {"F 2p": 68, "Zn 3d": 30, "the rest": 1}, "states_at_the_fermi_level_per_eV_per_atom_of_its_element": {"Ca 3d": 0.018, "Zn 3d": 0.5, "F 2p": 0.28}}, "structure": {"cell": {"a": 7.465, "c": 18.015}, "sites": [["Cs", "6c", 0, 0, 0.3856], ["Ca", "3a", 0, 0, 0], ["Zn", "9d", 0.5, 0, 0.5], ["F", "18h", 0.1281, 0.8719, 0.173], ["F", "18h", 0.1525, 0.8475, 0.9391]], "relaxed_in": "r²SCAN", "starting_structure": "a calculated one from the Alexandria database"}, "ground_state": {"method": "r²SCAN", "program": "our DFT code", "energy_above_hull_meV_per_atom": 24, "magnetic_order": "ferromagnetic", "kind_of_order_is_decided_in_this_method": false}, "notes_on_the_results": {"notes": ["Within 1.5 eV of the Fermi level the density of states, per eV and atom and averaged over about 0.1 eV, is highest (2.11) at the lower end of that range. Within 1.5 eV of the Fermi level it is lowest (0.000) at the upper end of that range.", "The remaining notes are on the crystal's structure and ground state.", "The magnetic order is undecided, since the lowest states are too close to rank with confidence.", "The ground state's Fermi level lies about 0.5 eV below a gap of about 5.8 eV, with 2 holes between them for every 18 atoms."]}, "run_times": {"this_property": ["Our DFT code, r²SCAN single point with density of states, 2 runs (18 atoms, 6×6×6 k-mesh, 11×11×11 k-mesh for the density of states, spin-polarised): 51 s to 1.9 min each on 16 vCPUs.", "Of these, the runs added for the analysis of the shells (methods run: r²SCAN) used 14 vCPU-minutes.", "Of these, the runs added for the analysis of the Fermi level (methods run: r²SCAN) used 30 vCPU-minutes.", "A calculation may also rest on runs that weren't added for it."]}}